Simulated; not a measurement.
{"series": "recombinative desorption, as the site changes (reaction: Cl* + H* → HCl(g); crystal: Si; face: (110); cover of the other sites: H; site's atoms: Ge and Ge)", "what_changes": "the site", "about": "These values are gathered from the members' own records, and the series may have further members that aren't given here. A pair of members is compared in the methods that have both. The methods disagree on it if two put it in opposite orders, each by more than any stated margin, and it's otherwise too close to tell if one is within that margin. Signs are counted likewise. A percentage is null where the mean size is within the margin. Agreement between methods doesn't show that they're right.", "quantities": [{"quantity": "the reaction energy, in eV", "methods_and_checks": [{"for": ["at two bonded surface atoms (Ge–Cl and Ge–H)"], "about": "Plane-wave PAW DFT on slabs in the DFT code, with no zero-point terms. A learned potential proposed the structures, r²SCAN+rVV10 converged them, and any other method is a single point on those. This sort of step missed our check against measurements. Against 6 measured barriers to the desorption of H₂ from Si, Ge and diamond, and of HCl and HBr from Ge, with zero-point terms added and the lowest of our mechanisms for each, r²SCAN+rVV10 was off by 0.33 eV on average (15% of their mean size), and too high in 4. On the same structures the error was 0.34 eV (15%) in HSE06-D3(BJ), 0.43 eV (19%) in rev-vdW-DF2, 0.49 eV (21%) in RPBE. Of 8 differences over 0.3 eV between those cases, r²SCAN+rVV10 had the right sign in 8, and was off by 0.63 eV (39%) on average. Most of the references rest on desorption peaks with an assumed prefactor, and are uncertain by about 15%. The largest misses, on diamond, are each for one mechanism. RPBE has no dispersion term, so can put a state that dispersion binds, as it does a large adsorbed molecule, far too high. The methods' agreement is therefore also counted without it. A value “on a cluster” is a hybrid's on the slab, corrected to the named method on a cluster that is cut from it, and so isn't independent of that hybrid's."}, {"for": ["at two top atoms that face each other across a trough (Ge–Cl and Ge–H)"], "about": "Plane-wave PAW DFT on slabs in the DFT code, with no zero-point terms. A learned potential proposed the structures, r²SCAN+rVV10 converged them, and any other method is a single point on those. This sort of step missed our check against measurements. Against 6 measured barriers to the desorption of H₂ from Si, Ge and diamond, and of HCl and HBr from Ge, with zero-point terms added and the lowest of our mechanisms for each, r²SCAN+rVV10 was off by 0.33 eV on average (15% of their mean size), and too high in 4. On the same structures the error was 0.34 eV (15%) in HSE06-D3(BJ), 0.43 eV (19%) in rev-vdW-DF2, 0.49 eV (21%) in RPBE. Of 8 differences over 0.3 eV between those cases, r²SCAN+rVV10 had the right sign in 8, and was off by 0.63 eV (39%) on average. Most of the references rest on desorption peaks with an assumed prefactor, and are uncertain by about 15%. The largest misses, on diamond, are each for one mechanism. RPBE has no dispersion term, so can put a state that dispersion binds, as it does a large adsorbed molecule, far too high. The methods' agreement is therefore also counted without it."}], "members": [{"member": "at two bonded surface atoms (Ge–Cl and Ge–H)", "r²SCAN+rVV10": 2.2, "CCSD(T) on a cluster": 2.21, "HSE06-D3(BJ)": 2.19, "rev-vdW-DF2": 1.87, "RPBE": 1.44, "ωB97M-V on a cluster": 2.26}, {"member": "at two top atoms that face each other across a trough (Ge–Cl and Ge–H)", "r²SCAN+rVV10": 2.4, "HSE06-D3(BJ)": 2.45, "rev-vdW-DF2": 2.29, "RPBE": 1.85}], "agreement": {"margin": 0.03, "all methods but CCSD(T) on a cluster and RPBE and ωB97M-V on a cluster": {"on_each_member's_sign": {"agree": 2, "disagree": 0}, "on_each_pair's_order": {"agree": 1, "disagree": 0}}, "all methods": {"on_each_member's_sign": {"agree": 2, "disagree": 0}, "on_each_pair's_order": {"agree": 1, "disagree": 0}}, "HSE06-D3(BJ) against r²SCAN+rVV10": {"on_each_member's_sign": {"agree": 2, "disagree": 0}, "on_each_pair's_order": {"agree": 1, "disagree": 0}, "mean_difference": 0.02, "mean_absolute_difference_as_percent_of_the_mean_size": 1.3, "mean_absolute_difference_in_changes_between_members_as_percent_of_their_mean_size": 30.0}, "rev-vdW-DF2 against r²SCAN+rVV10": {"on_each_member's_sign": {"agree": 2, "disagree": 0}, "on_each_pair's_order": {"agree": 1, "disagree": 0}, "mean_difference": -0.22, "mean_absolute_difference_as_percent_of_the_mean_size": 9.6, "mean_absolute_difference_in_changes_between_members_as_percent_of_their_mean_size": 110.0}, "RPBE against r²SCAN+rVV10": {"on_each_member's_sign": {"agree": 2, "disagree": 0}, "on_each_pair's_order": {"agree": 1, "disagree": 0}, "mean_difference": -0.655, "mean_absolute_difference_as_percent_of_the_mean_size": 28.5, "mean_absolute_difference_in_changes_between_members_as_percent_of_their_mean_size": 105.0}}}]}